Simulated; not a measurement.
{"series": "A free film of polar orthorhombic (Pca2₁) ZrO2 with (110) faces, 8 layers of cations thick, at its crystal's own lattice, with n × (O added as a peroxide) on each face of the cell", "what_changes": "the number n", "about": "These values are gathered from the members' own records, and the series may have further members that aren't given here. A pair of members is compared in the methods that have both. The methods disagree on it if two put it in opposite orders, each by more than any stated margin, and it's otherwise too close to tell if one is within that margin. Signs are counted likewise. A percentage is null where the mean size is within the margin. Agreement between methods doesn't show that they're right.", "quantities": [{"quantity": "the mean surface energy of its two faces, against free O2 at 0 K, in J/m²", "methods_and_checks": ["Single points, in VASP unless another code is named, on r²SCAN+rVV10 structures that the learned potential PET-MAD searched, at 0 K with static nuclei. One-shot HSE06 is HSE06's energy and levels on r²SCAN+rVV10's orbitals, without self-consistency. It hasn't been checked against measurements. A search with twice the effort, from another seed, found a lower form, by over 0.02 J/m², in 3 of 34 films with an ending or moved ions that keep their phase. The largest gain was 0.09 J/m², or 8% of their mean surface energy. The records give the forms so found, but a film with no such start may have missed as much."], "members": [{"member": "n = 1", "r²SCAN+rVV10": 1.849, "r²SCAN": 1.666, "PBEsol": 1.479, "LDA": 1.527, "one-shot HSE06": 1.601, "HSE06": 1.593}, {"member": "n = 3", "r²SCAN+rVV10": 2.334, "r²SCAN": 2.233, "PBEsol": 1.903, "LDA": 1.715, "one-shot HSE06": 2.262}], "agreement": {"margin": 0.02, "all methods": {"on_each_member's_sign": {"agree": 2, "disagree": 0}, "on_each_pair's_order": {"agree": 1, "disagree": 0}}, "r²SCAN against r²SCAN+rVV10": {"on_each_member's_sign": {"agree": 2, "disagree": 0}, "on_each_pair's_order": {"agree": 1, "disagree": 0}, "mean_difference": -0.142, "mean_absolute_difference_as_percent_of_the_mean_size": 6.8, "mean_absolute_difference_in_changes_between_members_as_percent_of_their_mean_size": 16.9}, "PBEsol against r²SCAN+rVV10": {"on_each_member's_sign": {"agree": 2, "disagree": 0}, "on_each_pair's_order": {"agree": 1, "disagree": 0}, "mean_difference": -0.4, "mean_absolute_difference_as_percent_of_the_mean_size": 19.1, "mean_absolute_difference_in_changes_between_members_as_percent_of_their_mean_size": 12.6}, "LDA against r²SCAN+rVV10": {"on_each_member's_sign": {"agree": 2, "disagree": 0}, "on_each_pair's_order": {"agree": 1, "disagree": 0}, "mean_difference": -0.471, "mean_absolute_difference_as_percent_of_the_mean_size": 22.5, "mean_absolute_difference_in_changes_between_members_as_percent_of_their_mean_size": 61.2}, "one-shot HSE06 against r²SCAN+rVV10": {"on_each_member's_sign": {"agree": 2, "disagree": 0}, "on_each_pair's_order": {"agree": 1, "disagree": 0}, "mean_difference": -0.16, "mean_absolute_difference_as_percent_of_the_mean_size": 7.7, "mean_absolute_difference_in_changes_between_members_as_percent_of_their_mean_size": 36.3}}}, {"quantity": "the film's energy over the compound's usual crystal, against free O2 at 0 K, in meV per cation", "methods_and_checks": ["Single points, in VASP unless another code is named, on r²SCAN+rVV10 structures that the learned potential PET-MAD searched, at 0 K with static nuclei. One-shot HSE06 is HSE06's energy and levels on r²SCAN+rVV10's orbitals, without self-consistency. It hasn't been checked against measurements. A search with twice the effort, from another seed, found a lower form, by over 0.02 J/m², in 3 of 34 films with an ending or moved ions that keep their phase. The largest gain was 0.09 J/m², or 8% of their mean surface energy. The records give the forms so found, but a film with no such start may have missed as much."], "members": [{"member": "n = 1", "r²SCAN+rVV10": 570.8, "r²SCAN": 533.2, "PBEsol": 481.1, "LDA": 482.9, "one-shot HSE06": 526.6, "HSE06": 524.5}, {"member": "n = 3", "r²SCAN+rVV10": 711.7, "r²SCAN": 697.6, "PBEsol": 604.0, "LDA": 537.4, "one-shot HSE06": 718.3}], "agreement": {"margin": 3.0, "all methods": {"on_each_member's_sign": {"agree": 2, "disagree": 0}, "on_each_pair's_order": {"agree": 1, "disagree": 0}}, "r²SCAN against r²SCAN+rVV10": {"on_each_member's_sign": {"agree": 2, "disagree": 0}, "on_each_pair's_order": {"agree": 1, "disagree": 0}, "mean_difference": -25.8, "mean_absolute_difference_as_percent_of_the_mean_size": 4.0, "mean_absolute_difference_in_changes_between_members_as_percent_of_their_mean_size": 16.7}, "PBEsol against r²SCAN+rVV10": {"on_each_member's_sign": {"agree": 2, "disagree": 0}, "on_each_pair's_order": {"agree": 1, "disagree": 0}, "mean_difference": -98.7, "mean_absolute_difference_as_percent_of_the_mean_size": 15.4, "mean_absolute_difference_in_changes_between_members_as_percent_of_their_mean_size": 12.8}, "LDA against r²SCAN+rVV10": {"on_each_member's_sign": {"agree": 2, "disagree": 0}, "on_each_pair's_order": {"agree": 1, "disagree": 0}, "mean_difference": -131.0, "mean_absolute_difference_as_percent_of_the_mean_size": 20.4, "mean_absolute_difference_in_changes_between_members_as_percent_of_their_mean_size": 61.3}, "one-shot HSE06 against r²SCAN+rVV10": {"on_each_member's_sign": {"agree": 2, "disagree": 0}, "on_each_pair's_order": {"agree": 1, "disagree": 0}, "mean_difference": -18.8, "mean_absolute_difference_as_percent_of_the_mean_size": 4.0, "mean_absolute_difference_in_changes_between_members_as_percent_of_their_mean_size": 36.1}}}, {"quantity": "the film's gap, in eV", "methods_and_checks": ["Single points, in VASP unless another code is named, on r²SCAN+rVV10 structures that the learned potential PET-MAD searched, at 0 K with static nuclei. One-shot HSE06 is HSE06's energy and levels on r²SCAN+rVV10's orbitals, without self-consistency. The crystals' ionisation energies in HSE06, one-shot or self-consistent, against 9 from photoemission on oxides and GaN: 7% off on average (our mark is 10%), and 3 are too large in size; the changes between them are 71% off (mark 50%), and 24 of 27 go the right way. This missed our marks. A search with twice the effort, from another seed, found a lower form, by over 0.02 J/m², in 3 of 34 films with an ending or moved ions that keep their phase. The largest gain was 0.09 J/m², or 8% of their mean surface energy. The records give the forms so found, but a film with no such start may have missed as much. One-shot gaps are wider than self-consistent ones by 10% in TiO2, 32% in CeO2, and within 5% of them in our other compounds that had both."], "members": [{"member": "n = 1", "r²SCAN+rVV10": 3.67, "one-shot HSE06": 4.99, "HSE06": 4.89}, {"member": "n = 3", "r²SCAN+rVV10": 3.37, "one-shot HSE06": 4.78}], "agreement": {"margin": 0.05, "all methods": {"on_each_member's_sign": {"agree": 2, "disagree": 0}, "on_each_pair's_order": {"agree": 1, "disagree": 0}}, "one-shot HSE06 against r²SCAN+rVV10": {"on_each_member's_sign": {"agree": 2, "disagree": 0}, "on_each_pair's_order": {"agree": 1, "disagree": 0}, "mean_difference": 1.37, "mean_absolute_difference_as_percent_of_the_mean_size": 38.8, "mean_absolute_difference_in_changes_between_members_as_percent_of_their_mean_size": 30.0}}}, {"quantity": "the crystal's ionisation energy through the film's faces, as their mean, in eV", "methods_and_checks": ["Single points, in VASP unless another code is named, on r²SCAN+rVV10 structures that the learned potential PET-MAD searched, at 0 K with static nuclei. One-shot HSE06 is HSE06's energy and levels on r²SCAN+rVV10's orbitals, without self-consistency. The crystals' ionisation energies in HSE06, one-shot or self-consistent, against 9 from photoemission on oxides and GaN: 7% off on average (our mark is 10%), and 3 are too large in size; the changes between them are 71% off (mark 50%), and 24 of 27 go the right way. This missed our marks. A search with twice the effort, from another seed, found a lower form, by over 0.02 J/m², in 3 of 34 films with an ending or moved ions that keep their phase. The largest gain was 0.09 J/m², or 8% of their mean surface energy. The records give the forms so found, but a film with no such start may have missed as much. One-shot gaps are wider than self-consistent ones by 10% in TiO2, 32% in CeO2, and within 5% of them in our other compounds that had both."], "members": [{"member": "n = 1", "r²SCAN+rVV10": 6.63, "one-shot HSE06": 7.38, "HSE06": 7.34}, {"member": "n = 3", "r²SCAN+rVV10": 8.09, "one-shot HSE06": 8.83}], "agreement": {"margin": 0.05, "all methods": {"on_each_member's_sign": {"agree": 2, "disagree": 0}, "on_each_pair's_order": {"agree": 1, "disagree": 0}}, "one-shot HSE06 against r²SCAN+rVV10": {"on_each_member's_sign": {"agree": 2, "disagree": 0}, "on_each_pair's_order": {"agree": 1, "disagree": 0}, "mean_difference": 0.745, "mean_absolute_difference_as_percent_of_the_mean_size": 10.1, "mean_absolute_difference_in_changes_between_members_as_percent_of_their_mean_size": 0.7}}}, {"quantity": "the energy of the change from the bare film, against free O2 at 0 K, in eV for each (O added as a peroxide)", "methods_and_checks": ["Single points, in VASP unless another code is named, on r²SCAN+rVV10 structures that the learned potential PET-MAD searched, at 0 K with static nuclei. One-shot HSE06 is HSE06's energy and levels on r²SCAN+rVV10's orbitals, without self-consistency. It hasn't been checked against measurements. A search with twice the effort, from another seed, found a lower form, by over 0.02 J/m², in 3 of 34 films with an ending or moved ions that keep their phase. The largest gain was 0.09 J/m², or 8% of their mean surface energy. The records give the forms so found, but a film with no such start may have missed as much."], "members": [{"member": "n = 1", "r²SCAN+rVV10": -0.085, "r²SCAN": 0.029, "PBEsol": -0.111, "LDA": -0.453, "one-shot HSE06": 0.161, "HSE06": 0.147}, {"member": "n = 3", "r²SCAN+rVV10": 0.347, "r²SCAN": 0.448, "PBEsol": 0.291, "LDA": -0.006, "one-shot HSE06": 0.565}], "agreement": {"margin": 0.03, "all methods": {"on_each_member's_sign": {"agree": 0, "disagree": 1, "too_close_to_tell": 1}, "on_each_pair's_order": {"agree": 1, "disagree": 0}}, "r²SCAN against r²SCAN+rVV10": {"on_each_member's_sign": {"agree": 1, "disagree": 0, "too_close_to_tell": 1}, "on_each_pair's_order": {"agree": 1, "disagree": 0}, "mean_difference": 0.108, "mean_absolute_difference_as_percent_of_the_mean_size": 49.8, "mean_absolute_difference_in_changes_between_members_as_percent_of_their_mean_size": 3.0}, "PBEsol against r²SCAN+rVV10": {"on_each_member's_sign": {"agree": 2, "disagree": 0}, "on_each_pair's_order": {"agree": 1, "disagree": 0}, "mean_difference": -0.041, "mean_absolute_difference_as_percent_of_the_mean_size": 19.0, "mean_absolute_difference_in_changes_between_members_as_percent_of_their_mean_size": 6.9}, "LDA against r²SCAN+rVV10": {"on_each_member's_sign": {"agree": 1, "disagree": 0, "too_close_to_tell": 1}, "on_each_pair's_order": {"agree": 1, "disagree": 0}, "mean_difference": -0.36, "mean_absolute_difference_as_percent_of_the_mean_size": 166.9, "mean_absolute_difference_in_changes_between_members_as_percent_of_their_mean_size": 3.5}, "one-shot HSE06 against r²SCAN+rVV10": {"on_each_member's_sign": {"agree": 1, "disagree": 1}, "on_each_pair's_order": {"agree": 1, "disagree": 0}, "mean_difference": 0.232, "mean_absolute_difference_as_percent_of_the_mean_size": 107.4, "mean_absolute_difference_in_changes_between_members_as_percent_of_their_mean_size": 6.5}}}, {"quantity": "the mean surface stress, in N/m", "methods_and_checks": ["Single points, in VASP unless another code is named, on r²SCAN+rVV10 structures that the learned potential PET-MAD searched, at 0 K with static nuclei. One-shot HSE06 is HSE06's energy and levels on r²SCAN+rVV10's orbitals, without self-consistency. It hasn't been checked against measurements. A search with twice the effort, from another seed, found a lower form, by over 0.02 J/m², in 3 of 34 films with an ending or moved ions that keep their phase. The largest gain was 0.09 J/m², or 8% of their mean surface energy. The records give the forms so found, but a film with no such start may have missed as much."], "members": [{"member": "n = 1", "r²SCAN+rVV10": -0.72}, {"member": "n = 3", "r²SCAN+rVV10": -2.35}]}, {"quantity": "the polar shift in the film's middle, as a percentage of the crystal's", "methods_and_checks": ["Single points, in VASP unless another code is named, on r²SCAN+rVV10 structures that the learned potential PET-MAD searched, at 0 K with static nuclei. One-shot HSE06 is HSE06's energy and levels on r²SCAN+rVV10's orbitals, without self-consistency. It hasn't been checked against measurements. A search with twice the effort, from another seed, found a lower form, by over 0.02 J/m², in 3 of 34 films with an ending or moved ions that keep their phase. The largest gain was 0.09 J/m², or 8% of their mean surface energy. The records give the forms so found, but a film with no such start may have missed as much."], "members": [{"member": "n = 1", "r²SCAN+rVV10": 84.0}, {"member": "n = 3", "r²SCAN+rVV10": 97.0}]}]}